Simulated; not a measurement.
{"formula": "MgSiO3", "space_group": "R-3", "property": "the elastic constants, and the bulk, shear and Young's moduli", "method": {"name": "small strains, starting from the crystal as relaxed in vdW-DF3-opt2", "program": "VASP 6.6.1", "run_in": "vdW-DF3-opt2", "as_run": ["VASP strained the relaxed crystal, in vdW-DF3-opt2."], "in_general": "The cell is strained slightly along each independent direction, its atoms are relaxed, and the elastic constants are read from the stresses, in the ground state's own method and magnetic order. The moduli are Hill's means for a dense polycrystal at 0 K. They say how a perfect crystal gives at first, and nothing of when it yields or breaks. Our DFT code, VASP or ABINIT gives the forces and stresses, and our own scripts fit the constants to them. Outside our DFT code they also relax the atoms, and they correct VASP's stress for its cutoff."}, "notes": ["VASP strained the relaxed crystal, in vdW-DF3-opt2."], "values": {"bulk_modulus_in_GPa": 199, "shear_modulus_in_GPa": 125, "Young's_modulus_in_GPa": 310}, "structure": {"cell": {"a": 4.76, "c": 13.604}, "sites": [["Mg", "6c", 0, 0, 0.1399], ["Si", "6c", 0, 0, 0.3426], ["O", "18f", 0.0117, 0.3807, 0.9261]], "relaxed_in": "vdW-DF3-opt2", "starting_structure": "a calculated one from the Materials Project"}, "notes_on_the_results": {"notes": ["Elastic constants in GPa (atoms relaxed under strains of about 1%, x along a and y in the plane of a and b): C₁₁ = 433, C₁₂ = 143, C₁₃ = 77.4, C₃₃ = 349, C₄₄ = 102, C₁₄ = 16.2, C₁₅ = 25.8.", "A polycrystal, by Hill's mean: bulk modulus 199 GPa, shear modulus 125 GPa, Young's modulus 310 GPa, Poisson's ratio 0.24."]}, "run_times": {"this_calculation": ["The learned potential PET-OMat, finite-difference Hessian to precondition DFT's relaxation, 4 runs (10 atoms): 9 to 11 s each on 4 vCPUs, summing to 40 s.", "VASP, vdW-DF3-opt2 relaxation in a fixed cell for the elastic constants, 4 runs (10 atoms, 6×6×6 k-mesh): from 2.5 min (2 steps) to 4.0 min (3 steps) on 16 vCPUs, summing to 13 min.", "Together these used 3.5 vCPU-hours."]}}